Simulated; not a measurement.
{"formula": "Ni5Pd4", "space_group": "I4/mmm", "property": "magnetocrystalline anisotropy and orbital moments", "method": {"name": "r²SCAN with spin–orbit coupling, in the projected form, by second variation, summed by tetrahedra, without the spins' canting", "program": "dft", "known_error": "On 20 ferromagnetic metals in our tests, given their measured structures and orders, it had the measured easy direction for 16 and the anisotropy constant within a factor of two for 10, but another order can reverse its sign. r²SCAN has no unique form for spins that can tilt. On 60 random magnets with small cells, in the DFT code but with smearing, older PAW data and coarser k-meshes, the spin–orbit part in its multicollinear form, which we trust less, differed from the projected form's by a median of 21%, and had the other sign for 6."}, "notes": ["The anisotropy field is 2K/M, the magnetic hardness is √(K/μ₀M²), and the bound on the energy product is for a coercivity as large as that field.", "The anisotropy is for 0 K, and includes the dipolar energy. We haven't tested the orbital moments against measurements.", "An element's sites are numbered as they come in the structure.", "The remaining notes are on the crystal's structure and ground state.", "r²SCAN can give a metal moments that are too large, or that the real one lacks, and can choose the wrong order."], "values": {"anisotropy_constant_MJ_per_m3": 0.34, "anisotropy_energy_meV_per_magnetic_atom": 0.049, "easy_axis": "c", "direction_is_clear_of_the_k_point_error": true, "anisotropy_field_T": 1.5, "magnetic_hardness_parameter": 1.17, "bound_on_the_energy_product_kJ_per_m3": 63, "spin_magnetisation_T": 0.56, "orbital_moments_μB": {"spins along c": {"Ni1": 0.069, "Ni2": 0.074, "Pd": 0.026}, "spins along a": {"Ni1": 0.071, "Ni2": 0.071, "Pd": 0.028}}}, "structure": {"cell": {"a": 7.818, "c": 3.725}, "sites": [["Ni", "2a", 0, 0, 0], ["Ni", "8h", 0.3399, 0.3399, 0], ["Pd", "8i", 0.3204, 0, 0]], "relaxed_in": "r²SCAN", "starting_structure": "a calculated one from the Alexandria database"}, "ground_state": {"method": "r²SCAN", "program": "dft", "energy_above_hull_meV_per_atom": 31, "magnetic_order": "ferromagnetic"}, "notes_on_the_results": {"notes": ["Spin–orbit coupling is added to the collinear state by second variation. In r²SCAN the spin moments within atomic spheres are Ni1 0.99, Ni2 0.97, Pd 0.28 μB.", "The easy axis is c. Spins at right angles to it, along a, cost 0.049 meV per magnetic atom more, so K = 0.342 MJ/m³, to within about 0.035 from the k-points and how they are summed.", "In meV per magnetic atom, the energy along a less that along c is made of +0.045 from spin–orbit coupling in second variation with smearing, +0.002 from removing the smearing and +0.001 from the dipolar fields between the atoms (without a sample's shape). Half the change in each element's spin–orbit energy is Ni +0.041, Pd +0.004. That splits what two elements cause together equally between them, and would add up to the first part if second order were exact.", "Orbital moments are means over a site's atoms, projected on orthogonalised (Löwdin) atomic orbitals, in second variation, and positive where parallel to the atom's spin.", "The dipolar part is summed over the spin density of the run without spin–orbit coupling. It leaves out each atom's field on itself, taking an atom to be all the points that lie nearest to it.", "In its projected form, r²SCAN sees the spin density only along the direction that is being tested, so a tilt of the spins away from that direction has no exchange field. Symmetry lets the spins cant when they lie along some of these directions. The projected form leaves out the energy of that canting, which can exceed the whole anisotropy, and reverse its sign.", "By the DFT code's own check, the state without spin–orbit coupling may be unstable. No lower one was sought, and it could have another anisotropy.", "The finest k-mesh has 9,720 points. The directions' energies are summed on it by tetrahedra, which have no smearing but converge more slowly with the k-mesh. The density, the spin and orbital moments and the elements' shares have a Gaussian smearing of 0.1 eV. The PAW data and the cutoff, of 528 eV, are the defaults of the DFT code."]}, "run_times": {"this_property": ["r²SCAN single point (9 atoms, 360 k-points, spin-polarised): 24 s on 4 vCPUs (Intel Xeon).", "NumPy and SciPy, dipolar sum over the spin density: 5 s on 4 vCPUs (Intel Xeon).", "r²SCAN single point with force-theorem magnetic anisotropy, continued from the converged state, 2 runs (9 atoms, 360 k-points, spin-polarised): 3.7 min (2,880-point k-mesh for the non-self-consistent bands) and 8.0 min (9,720-point k-mesh for the non-self-consistent bands) on 4 vCPUs (Intel Xeon).", "Together these used 49 vCPU-minutes."]}}